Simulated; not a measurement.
{"formula": "GaPaV2O8", "space_group": "Cmmm", "property": "orbital make-up of the electronic states", "method": {"name": "r²SCAN, with Löwdin's projections of the states", "program": "our DFT code", "known_error": "In our tests on 61 crystals, our DFT code and VASP agreed within 0.05 eV on a centre and 1 point on a share nine times in ten, but another choice of orbitals often changes a share by 10 to 60% of itself, and typically moves a centre by 0.1 eV, or by 0.3 for an early metal's d and 0.7 for a metal's p."}, "notes": ["Our DFT code projects the states on free atoms' orbitals, made orthogonal by Löwdin's method, and our own script averages over energy, so counts and shares are approximate.", "A shell's centre is the mean energy of the middle 80% of its filled states, over all its element's atoms, and its marks are the means around their 10% and 90% points. Its count includes its share of the bonds, so a formally empty shell has one too.", "What a shell has below the lowest energy that is counted, as in the 2s bands of N, O and F, is left out, so its count can be short.", "Energies are from the valence-band top, and states are counted down to −12 eV, or −17 for Ga 4s. A shell may have gaps between its marks, so its centre is a mean and needn't be a level. Weight in a distant band can pull a mark far out, and the centre too.", "In reality the 5f states of Pa are much changed by spin–orbit coupling and by correlation, which are left out, so their figures are only a rough guide.", "The shares of the highest filled and the lowest empty state are means over any states that are degenerate with them. Those within 0.3 eV can differ, since a flatter band nearby can outweigh that state.", "The rest of the states lies in shells that aren't named, such as most elements' outer s, or in no orbital, as between the atoms. Most metals' empty p shells aren't projected on, so their neighbours' counts and shares take in part of that weight.", "The d shell of Pa is wide enough to take in part of the neighbours' states, so its weight in the filled states can be too high.", "The remaining notes are on the crystal's structure and ground state.", "Few compounds of Pa have been made, so a missing competing phase is likelier than usual.", "r²SCAN can choose the wrong magnetic order, or give one to a crystal that really has none."], "caution": "The crystal's structure or ground state is in some doubt; see the notes after the results.", "values": {"filled_shells": {"Ga 4s": {"electrons_per_atom": 0.5, "centre_eV": -7.55, "lower_mark_eV": -9.2, "upper_mark_eV": -4.3}, "Ga 4p": {"electrons_per_atom": 0.7, "centre_eV": -5.46, "lower_mark_eV": -6.4, "upper_mark_eV": -3.2}, "Pa 6d": {"electrons_per_atom": 1.5, "centre_eV": -4.94, "lower_mark_eV": -6.7, "upper_mark_eV": -2.8}, "Pa 5f": {"electrons_per_atom": 1.5, "centre_eV": -3.25, "lower_mark_eV": -5.2, "upper_mark_eV": -1.6}, "V 3d": {"electrons_per_atom": 2.9, "centre_eV": -3.43, "lower_mark_eV": -6.0, "upper_mark_eV": -0.1}, "O 2p": {"electrons_per_atom": 4.8, "centre_eV": -3.82, "lower_mark_eV": -6.1, "upper_mark_eV": -1.9}}, "shares_within_0.3_eV_of_the_valence_band_top_percent": {"V 3d": 75, "O 2p": 18, "Pa 5f": 3, "Ga 4s": 1, "the rest": 3}, "shares_within_0.3_eV_of_the_conduction_band_bottom_percent": {"V 3d": 75, "O 2p": 15, "Pa 5f": 5, "Pa 6d": 1, "Ga 4p": 1, "Ga 4s": 1, "the rest": 1}, "shares_of_the_highest_filled_state_percent": {"V 3d": 75, "O 2p": 20, "Ga 4s": 1, "Pa 5f": 1, "Pa 6d": 1, "the rest": 3}, "shares_of_the_lowest_empty_state_percent": {"V 3d": 80, "O 2p": 13, "Ga 4p": 3, "Pa 5f": 2, "Pa 6d": 1, "Ga 4s": 1, "the rest": 1}}, "structure": {"cell": {"a": 6.424, "b": 6.58, "c": 6.342}, "sites": [["Ga", "2a", 0, 0, 0], ["Pa", "2d", 0, 0, 0.5], ["V", "4l", 0, 0.5, 0.2233], ["O", "4i", 0, 0.3054, 0], ["O", "4j", 0, 0.3168, 0.5], ["O", "8o", 0.2113, 0, 0.2262]], "relaxed_in": "r²SCAN", "starting_structure": "a calculated one from the Alexandria database"}, "ground_state": {"method": "r²SCAN", "program": "our DFT code", "energy_above_hull_meV_per_atom": 105, "magnetic_order": "antiferromagnetic"}, "notes_on_the_results": {"notes": ["The remaining notes are on the crystal's structure and ground state.", "Without a U, the gap in r²SCAN of a compound with moments on an open d shell can be several times too narrow."]}, "run_times": {"this_property": ["Our DFT code, r²SCAN single point with density of states (24 atoms, 147 k-points, 720-point k-mesh for the density of states, spin-polarised): 61 s on 16 vCPUs (Intel Xeon)."]}}